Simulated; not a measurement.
{"formula": "BaPdZnSn2", "space_group": "P4/nmm", "property": "electric field gradients and quadrupole couplings", "method": {"name": "r²SCAN", "program": "our DFT code", "known_error": "In our tests on 74 crystals, 83 quadrupole couplings of various elements lay typically 10% from the measured ones, and within 25% four times in five, though small ones can be far off."}, "notes": ["The gradients are for atoms at rest. Vzz is the tensor's principal value of largest size. A coupling is the size of eQVzz/h, for the isotope's tabulated quadrupole moment Q (Stone, IAEA, INDC(NDS)-0833, 2021). A site's number counts its element's sites in the structure's order.", "Spin–orbit coupling is left out, which can move the gradients at and beside Sn. In our tests it moved some heavy elements' by next to nothing, and Bi's in Bi₂Se₃ by over half.", "The gradient at Pd is what is left of large parts that cancel. In our repeats of gradients over 0.3 × 10²¹ V/m² that passed our other checks, our DFT code's and VASP's sizes differed by over a quarter at 3 of 36 sites of Pd and 12 of 55 of Pt."], "caution": "Some of these results are doubtful; see the notes after them.", "values": {"sites": {"Ba": {"Vzz_1e21_V_per_m2": 6.05, "asymmetry": 0.0, "isotope": "137Ba", "quadrupole_coupling_size_MHz": 34.5, "highest_NQR_line_MHz": 17.3}, "Pd": {"Vzz_1e21_V_per_m2": -3.04, "asymmetry": 0.0, "isotope": "105Pd", "quadrupole_coupling_size_MHz": 48.5, "highest_NQR_line_MHz": 14.6}, "Zn": {"Vzz_1e21_V_per_m2": -2.75, "asymmetry": 0.0, "Vzz_axis": "along c", "isotope": "67Zn", "quadrupole_coupling_size_MHz": 8.11, "highest_NQR_line_MHz": 2.43}, "Sn1": {"Vzz_1e21_V_per_m2": -12.4, "asymmetry": 0.0}, "Sn2": {"Vzz_1e21_V_per_m2": null}}}, "structure": {"origin_choice": 2, "cell": {"a": 4.718, "c": 11.216}, "sites": [["Ba", "2c", 0.25, 0.25, 0.2463], ["Pd", "2c", 0.25, 0.25, 0.6224], ["Zn", "2a", 0.75, 0.25, 0], ["Sn", "2b", 0.75, 0.25, 0.5], ["Sn", "2c", 0.25, 0.25, 0.8646]], "relaxed_in": "r²SCAN", "starting_structure": "a calculated one from the Open Quantum Materials Database"}, "ground_state": {"method": "r²SCAN", "program": "our DFT code", "energy_above_hull_meV_per_atom": 31, "magnetic_order": "none"}, "notes_on_the_results": {"notes": ["In 10²¹ V/m², Vzz comes out as +0.58 (asymmetry 0.00) at Sn2. That isn't given as a value, since it changes much with the k-points.", "At Ba, Pd and Sn1, a coarser mesh of k-points may change the gradient by up to a quarter, or by 0.04 × 10²¹ V/m² where it is small."]}, "run_times": {"this_property": ["Our DFT code, r²SCAN single point with electric field gradients, 2 runs (10 atoms): 13 s (768 k-points) and 19 s (1,620 k-points) on 16 vCPUs (AMD EPYC)."]}}